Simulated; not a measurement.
{"formula": "Eu3S4", "space_group": "I-43d", "property": "the band gap in LAK, TASK, mTASK or HLE17, semilocal stand-ins for a hybrid", "method": {"name": "a meta-GGA made for gaps, starting from the crystal as relaxed in r²SCAN", "program": "VASP 6.6.1", "settings": {"functional": "HLE17"}, "run_in": "HLE17", "in_general": "Each meta-GGA is self-consistent on the ground state's structure and magnetic order, without spin–orbit coupling. Against measured gaps, our mean signed errors for s–p semiconductors and for insulators over 4.5 eV were: TASK +0.1 and −0.5 eV, mTASK +0.4 and +0.5, LAK −0.2 and −2.4, HLE17 −0.3 and −1.7, and r²SCAN −0.6 and −2.5. All were low for oxides with empty d shells, and TASK averaged −0.7 in oxides and fluorides. VASP gives the levels, and our own scripts find the band edges. Any check in GPAW calls Libxc through a wrapper of our own for LAK and HLE17, and makes some of its PAW files afresh.", "caveats": ["In an insulator, potentials of this kind put the f levels of Eu too near the Fermi level. So a real gap that involves them usually comes out too small, and is often missing where the shell holds electrons.", "The ground state's runs didn't search the filling of the open d or f shell, so a state of lower energy, perhaps with a gap, may have been missed.", "HLE17's authors scaled its exchange and correlation empirically, partly to match semiconductors' measured band gaps, and this crystal may have been among those used."]}, "notes": ["In an insulator, potentials of this kind put the f levels of Eu too near the Fermi level. So a real gap that involves them usually comes out too small, and is often missing where the shell holds electrons."], "structure": {"cell": {"a": 8.576}, "sites": [["Eu", "12a", 0.375, 0, 0.25], ["S", "16c", 0.0724, 0.0724, 0.0724]], "relaxed_in": "r²SCAN", "starting_structure": "a measured one from the Crystallography Open Database"}, "values": {"band_gap_in_HLE17_in_eV": 0, "excess_of_the_least_direct_gap_over_the_band_gap_in_HLE17_in_eV": null}, "notes_on_the_results": {"notes": ["Band gap in HLE17, by VASP, on the structure and in the magnetic order that r²SCAN gave: none, as the valence and conduction bands overlap, by at least 0.26 eV. It is a half-metal, with a gap of 4.40 eV in the minority spin. It keeps the ground state's symmetry and order of moments, so a gapped state with the orbitals or the charges ordered otherwise would be missed.", "Band gap in r²SCAN itself, by our DFT code in the ground state: none, as the valence and conduction bands overlap, by at least 0.14 eV.", "Moments within atomic spheres in HLE17: Eu 6.81 μB (r²SCAN has 6.47), S 0.38 μB (r²SCAN has 0.19)."]}, "run_times": {"this_calculation": ["VASP, HLE17 ground state and band-edge search, including its r²SCAN start (14 atoms, 5×5×5 k-mesh, spin-polarised): 31 min on 16 vCPUs (AMD EPYC)."]}}